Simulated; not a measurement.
{"formula": "NaBF4", "space_group": "Cmcm", "property": "relaxed structure and ground state", "method": {"name": "PBE+D3", "program": "dft", "in_general": "The crystal is relaxed with density functional theory in a plane-wave PAW code, using PBE+D3, with spin. That is PBE, a GGA functional, with the D3(BJ) correction for dispersion forces. DFT starts from a learned potential's guess (PET-MAD or PET-OMat) where that lies near the starting structure, and from the starting structure too where the guess goes far. A few collinear magnetic orders are tried wherever a moment survives, and the relaxation keeps the starting symmetry unless such an order lowers it. All this is at 0 K, for perfectly ordered crystals, without zero-point energy, spin–orbit coupling or a Hubbard U."}, "structure": {"cell": {"a": 6.856, "b": 6.237, "c": 6.863}, "sites": [["Na", "4c", 0, 0.1541, 0.25], ["B", "4c", 0, 0.6563, 0.25], ["F", "8f", 0, 0.2104, 0.5834], ["F", "8g", 0.1672, 0.5245, 0.25]], "relaxed_in": "PBE+D3", "starting_structure": "a measured one from the Crystallography Open Database", "before_relaxation": {"space_group": "Cmcm", "cell": {"a": 6.837, "b": 6.262, "c": 6.792}, "sites": [["Na", "4c", 0, 0.1552, 0.25], ["B", "4c", 0, 0.6608, 0.25], ["F", "8f", 0, 0.208, 0.5846], ["F", "8g", 0.1644, 0.5312, 0.25]]}}, "values": {"volume_Å3_per_atom": 12.23, "density_g_per_cm3": 2.49, "formation_energy_eV_per_atom": -2.967, "band_gap_eV": 7.97, "least_direct_gap_eV": 8.22, "magnetic_order": "none"}, "measured": ["Measured at an unlisted temperature: a = 6.837 Å, b = 6.262 Å and c = 6.792 Å (Brunton, Acta Crystallographica B, 1968; COD 9007507). The relaxed volume is 0.9% larger. In the measured cell, the relaxed fractional coordinates put every atom within 0.05 Å of its measured place."], "notes_on_the_results": {"notes": ["Relaxed NaBF₄: space group Cmcm, 12 atoms in the primitive cell, 12.23 Å³ per atom, 2.49 g/cm³", "Neighbours: Na has 8 F at 2.31 to 2.58 Å. B has 4 F at 1.41 Å. F1 has 1 B at 1.41 Å and 2 Na at 2.31 and 2.54 Å. F2 has 1 B at 1.41 Å and 2 Na at 2.42 and 2.58 Å. The shortest Na–Na distance is 3.93 Å.", "Formation energy: −2.967 eV per atom, from bcc Na (space group Im-3m), α-rhombohedral B (space group R-3m) and F₂ molecules.", "Magnetism: no moments survive from a start with parallel spins.", "Band gap (PBE+D3): 7.97 eV, indirect, from the zone-boundary point k = (1, 0, 0) to Γ. The least direct gap is 8.22 eV, at Γ. Here k is in the reciprocal axes of the conventional cell."]}, "run_times": {"this_calculation": ["PBE+D3 single point, 2 runs (12 atoms): 7 s (72 k-points, spin-polarised) and 9 s (256 k-points) on 4 vCPUs (Intel Xeon).", "PBE+D3 relaxation (12 atoms, 72 k-points, 8 steps): 18 s on 4 vCPUs (Intel Xeon).", "PBE+D3 single point with band energies, 2 runs (12 atoms, 72 k-points): 3 s (bands at 8 k-points) and 8 s (bands at 91 k-points) on 4 vCPUs.", "s-dftd3, D3 dispersion energies at several volumes (12 atoms): 1 s on 4 vCPUs (AMD EPYC).", "Together these used 3.1 vCPU-minutes."]}}